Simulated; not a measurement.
{"formula": "Ba3Mg7Al2", "space_group": "R-3m", "property": "relaxed structure and formation energy", "method": {"name": "r²SCAN", "program": "dft", "known_error": "On alloys and other crystals with few anions or none in our tests, it missed measured formation enthalpies by 0.05 eV per atom and volumes by 1.5% on average. Its competing phases and elements may have used any of our builds. Put on one zero, their energies agreed within 0.13 meV per atom in nine of ten, but about one magnetic run in fifty ended in another state."}, "notes": ["A learned potential took the relaxation's first steps, and DFT finished it. No distortion of lower symmetry was looked for, except any that an order of spins or orbitals brings, so the crystal may be unstable against one.", "The hull is built from a list of measured and predicted phases of these elements, in the same method. Most of those were relaxed by a learned potential and then loosely by DFT, which in a few left the potential's cell as it was.", "The states at the Fermi level are averaged over about 0.1 eV.", "A label such as Ba1 counts that element's sites, in the structure's order.", "The formation energy is relative to bcc Ba, hcp Mg and fcc Al.", "Our list of phases has no other structure of this formula, so none was compared."], "structure": {"cell": {"a": 6.429, "c": 30.209}, "sites": [["Ba", "3a", 0, 0, 0], ["Ba", "6c", 0, 0, 0.1467], ["Mg", "3b", 0, 0, 0.5], ["Mg", "18h", 0.1661, 0.8339, 0.4095], ["Al", "6c", 0, 0, 0.3344]], "relaxed_in": "r²SCAN", "before_relaxation": {"source": "a calculated one from the Alexandria database", "space_group": "R-3m", "cell": {"a": 6.419, "c": 30.38}, "sites": [["Ba", "3a", 0, 0, 0], ["Ba", "6c", 0, 0, 0.1458], ["Mg", "3b", 0, 0, 0.5], ["Mg", "18h", 0.1665, 0.8335, 0.4101], ["Al", "6c", 0, 0, 0.3345]]}}, "values": {"formation_energy_eV_per_atom": -0.081, "energy_above_hull_meV_per_atom": 62, "cohesive_energy_eV_per_atom": 2.19, "band_gap_eV": 0.0, "states_at_fermi_level_per_eV_per_atom": 0.63, "unenhanced_sommerfeld_coefficient_mJ_per_K2_per_mol_of_atoms": 1.48, "density_g_per_cm3": 2.93, "volume_Å3_per_atom": 30.03, "magnetic_order": "none", "dimensions_of_bonding": 3, "is_polar": false, "nearest_neighbours_Å": {"Mg–Al": 2.93, "Mg–Mg": 3.2, "Ba–Al": 3.71, "Ba–Mg": 3.76}, "neighbours": {"Ba1": "6 Al at 3.71 Å, 12 Mg at 3.95 Å and 2 Ba at 4.43 Å", "Ba2": "12 Mg (3 at 3.76, 3 at 3.82 and 6 at 3.86 Å) and 4 Ba (3 at 3.90 and 1 at 4.43 Å)", "Mg1": "6 Mg at 3.30 Å and 6 Ba at 3.76 Å [icosahedron]", "Mg2": "2 Al at 2.93 and 2.98 Å, 5 Mg (2 at 3.20, 2 at 3.23 and 1 at 3.30 Å) and 5 Ba (1 at 3.82, 2 at 3.86 and 2 at 3.95 Å) [icosahedron]", "Al": "6 Mg (3 at 2.93 and 3 at 2.98 Å), 3 Ba at 3.71 Å and 3 Al at 3.71 Å"}, "lowest_mixture_of_other_formulas": [{"formula": "Ba6Mg23", "space_group": "Fm-3m", "share_of_atoms": 0.57, "formation_energy_eV_per_atom": -0.084, "structure_is_from": "the Materials Project"}, {"formula": "Ba7Al10", "space_group": "R-3m", "share_of_atoms": 0.283, "formation_energy_eV_per_atom": -0.299, "structure_is_from": "the Materials Project"}, {"formula": "Ba2Mg17", "space_group": "R-3m", "share_of_atoms": 0.147, "formation_energy_eV_per_atom": -0.068, "structure_is_from": "the Materials Project"}], "energy_above_that_mixture_meV_per_atom": 62}, "notes_on_the_results": {"notes": ["No moments survive from a start with parallel spins."]}, "run_times": {"relaxation_and_ground_state": ["The learned potential PET-MAD, first guess at the structure, which DFT may not use (12 atoms): 10 s on 4 vCPUs (AMD EPYC).", "r²SCAN single point, 4 runs (12 atoms): from 9 s (108 k-points, light settings) to 20 s (108 k-points, spin-polarised, light settings) on 4 vCPUs (AMD EPYC), summing to 60 s.", "r²SCAN relaxation (12 atoms, 108 k-points, 4 steps): 8 s on 16 vCPUs (AMD EPYC).", "r²SCAN single point with band energies (12 atoms, 196 k-points, bands at 90 k-points): 8 s on 16 vCPUs (AMD EPYC).", "Together these used 8.9 vCPU-minutes."]}}